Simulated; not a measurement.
{"material": "amorphous La₄₉Hf₃₂Al₁₉ oxide", "family": "amorphous high-κ oxides", "design": {"base": "La", "second": "Al", "second_percent": 19, "third": "Hf", "third_percent": 32, "fourth": null, "fourth_percent": 0, "nitrogen": 0}, "nominal_atomic_percent": {"Al": 7.14, "Hf": 12.03, "La": 18.42, "O": 62.41}, "method": "One cell of this glass, which learned potentials quenched from the melt and DFT then relaxed. One cell's values scatter about the glass's. Springs kept the hot anions from pairing. So fast a quench leaves more disorder than a real glass has, and the composition may really crystallise or unmix. VASP then calculated the cells in r²SCAN+rVV10 at one k-point, without spin. A cell counts as relaxed if no force is over 0.15 eV/Å. A learned potential proposes how the ions follow a strain or a field, and directions in which it slides are pinned. That can leave one cell's modulus a fifth too high. The moduli are Voigt's averages, an upper bound. Neighbours are counted within 1.32 times the cation's usual distance to its three nearest anions, and their means are over the cations. The mean bond length averages each kind of bond's median. The formation energy is from the elements' crystals and molecules, whose runs had their own cutoff and k-meshes, with no correction. The electrons' responses are plain r²SCAN's. The spectrum is of independent electrons on a finer mesh, with the empty bands raised by HSE06's shift. Tauc's line is fitted where α is 30,000 to 200,000 per cm, and no gap is given where it ends well below the cells' lowest transitions. The index is at 633 nm, from ε∞ in a finite field, with that spectrum's dispersion.", "check_against_measurements": {"summary": "Against measurements on dense films and bulk glasses of oxides and oxynitrides, this method's mean error, and its root-mean-square error in a change, were: density 1% low and 5% (45 cases); Young's modulus 18% low and 21% (29 cases); index 1% high and 3% (34 cases); dielectric constant κ 3% low and 37% (76 cases); Tauc gap 13% low and 23% (31 cases, and 1 with no value). Over amorphous materials of all sorts, they were 1% high and 2% for 50 bond lengths, and 1% high and 13% for 53 coordination numbers. No formation energy or thermal conductivity was compared.", "properties": {"density": {"bar": "met", "least_change_taken_as_resolved": "12%"}, "Young's modulus": {"bar": "missed, with an error in a change of 21% (23% among films), against a bar of 11% and 64% for predicting no change", "least_change_taken_as_resolved": "26%"}, "refractive index": {"bar": "missed, with an error in a change of 4.1% among films, against a bar of 3.5% and 19% for predicting no change", "least_change_taken_as_resolved": "7%"}, "dielectric constant κ": {"bar": "missed, with an error in a change of 37% (45% among films), against a bar of 15% and 90% for predicting no change", "least_change_taken_as_resolved": "57%"}, "Tauc gap": {"bar": "missed, with an error in a change of 23%, against a bar of 9% and 39% for predicting no change", "least_change_taken_as_resolved": "26%"}, "mean bond length": {"bar": "missed, with an error in a change of 2.7% among films, against a bar of 2% and 22% for predicting no change", "least_change_taken_as_resolved": "4%"}, "mean coordination number": {"bar": "missed, with an error in a change of 13% (15% among films), against a bar of 10% and 69% for predicting no change", "least_change_taken_as_resolved": "17%"}}}, "known_limit": "In the comparison with measurements, five of nine films with much La or Zr had a calculated κ of 1.6 to 1.8 times the measured one, though two of LaLuO₃ had a third too little. So a rise in κ that comes from adding either may not be real.", "atoms_in_the_cell": {"Al": 7, "Hf": 12, "La": 19, "O": 63}, "density_g_per_cm3": 6.682, "youngs_modulus_gpa": 100.303, "mean_coordination": 6.026, "mean_bond_length_angstrom": 2.265, "formation_energy_ev_per_atom": -3.664, "static_dielectric_constant": 22.108, "refractive_index": 1.996, "tauc_gap_ev": 5.547, "bulk_modulus_gpa": 93.031, "shear_modulus_gpa": 37.985, "electronic_dielectric_constant": 3.875, "hse06_gap_between_levels_at_gamma_ev": 5.099, "failures": [], "structure_from_the_learned_potential": {"cubic_cell_side_angstrom": 11.425, "positions_angstrom": {"Al": [[6.31, 7.977, 8.769], [3.659, 6.43, 4.668], [10.878, 7.082, 8.953], [6.259, 10.604, 7.371], [2.82, 11.305, 3.007], [8.625, 0.274, 5.902], [11.279, 10.181, 1.843]], "Hf": [[7.756, 2.488, 0.226], [8.552, 8.135, 6.266], [6.853, 7.635, 0.547], [2.781, 1.504, 0.369], [1.666, 4.665, 9.6], [0.876, 10.146, 10.099], [8.002, 0.592, 2.64], [9.033, 8.815, 3.029], [11.121, 9.62, 6.91], [8.026, 5.086, 9.614], [7.61, 6.133, 3.964], [7.563, 2.014, 8.44]], "La": [[0.003, 1.317, 7.97], [11.399, 1.225, 3.794], [10.463, 6.581, 0.712], [5.422, 8.86, 3.449], [5.447, 4.924, 6.824], [10.937, 2.545, 11.203], [3.911, 1.899, 8.541], [8.735, 10.56, 10.442], [5.346, 3.899, 3.034], [2.889, 7.51, 0.823], [4.764, 4.454, 11.096], [1.904, 4.302, 2.101], [5.123, 1.251, 5.138], [2.081, 3.783, 6.047], [4.844, 10.275, 10.742], [2.703, 7.697, 8.256], [9.154, 3.657, 5.738], [2.522, 10.801, 6.026], [0.755, 7.555, 4.021]], "O": [[10.118, 8.542, 4.886], [0.55, 4.686, 11.348], [6.609, 6.818, 2.345], [0.119, 11.365, 5.941], [3.41, 11.309, 1.378], [3.002, 6.164, 10.258], [4.57, 11.126, 7.207], [2.195, 1.548, 7.077], [9.036, 1.553, 7.071], [8.455, 6.137, 5.874], [1.092, 6.469, 1.876], [6.917, 0.031, 8.788], [2.625, 9.369, 10.724], [1.498, 9.955, 8.128], [1.377, 0.757, 10.238], [4.688, 8.539, 8.972], [9.303, 6.607, 2.996], [9.143, 10.165, 6.524], [1.282, 8.685, 5.984], [0.811, 6.117, 8.373], [8.322, 3.953, 7.958], [6.713, 5.966, 10.973], [5.418, 6.031, 4.567], [0.298, 3.323, 8.905], [7.494, 4.164, 4.212], [6.423, 3.589, 1.116], [10.991, 10.633, 0.196], [1.021, 2.061, 1.51], [9.003, 1.186, 4.451], [7.363, 0.46, 0.598], [2.382, 1.187, 4.153], [3.273, 7.807, 3.635], [11.346, 3.133, 5.227], [9.542, 6.345, 9.787], [7.389, 10.092, 2.818], [10.135, 7.926, 7.603], [0.149, 8.12, 10.21], [3.301, 4.2, 8.09], [4.354, 1.036, 10.561], [3.694, 2.845, 1.573], [7.012, 8.796, 10.206], [6.683, 6.3, 8.397], [1.225, 10.523, 2.881], [8.944, 1.553, 10.0], [9.003, 4.084, 11.149], [3.616, 6.494, 6.437], [4.049, 10.623, 4.108], [5.13, 8.624, 1.003], [7.53, 8.197, 4.502], [8.655, 8.391, 0.958], [9.868, 10.78, 2.736], [3.892, 5.498, 1.533], [10.97, 8.505, 2.173], [6.701, 3.226, 9.9], [9.194, 2.021, 1.638], [2.264, 5.358, 4.275], [4.292, 3.462, 5.251], [6.905, 11.366, 5.916], [5.935, 2.454, 7.283], [6.372, 1.547, 3.3], [2.775, 3.199, 10.509], [6.869, 8.89, 7.333], [10.603, 10.603, 8.816]]}}, "structure_relaxed_by_dft": {"cubic_cell_side_angstrom": 11.41, "positions_angstrom": {"Al": [[6.305, 7.972, 8.751], [3.653, 6.417, 4.672], [10.844, 7.086, 8.958], [6.223, 10.592, 7.363], [2.843, 11.244, 3.006], [8.597, 0.268, 5.886], [11.275, 10.181, 1.824]], "Hf": [[7.713, 2.459, 0.199], [8.53, 8.122, 6.275], [6.856, 7.624, 0.529], [2.771, 1.499, 0.411], [1.63, 4.667, 9.614], [0.887, 10.146, 10.074], [7.998, 0.592, 2.635], [9.046, 8.816, 3.035], [11.107, 9.591, 6.872], [7.999, 5.069, 9.594], [7.641, 6.128, 3.963], [7.531, 1.992, 8.417]], "La": [[11.402, 1.33, 7.921], [0.001, 1.21, 3.81], [10.44, 6.579, 0.709], [5.438, 8.813, 3.451], [5.564, 4.881, 6.742], [10.904, 2.519, 11.197], [3.876, 1.875, 8.534], [8.748, 10.53, 10.416], [5.337, 3.933, 2.995], [2.915, 7.524, 0.81], [4.74, 4.426, 11.022], [1.899, 4.307, 2.051], [5.094, 1.265, 5.101], [2.09, 3.857, 6.084], [4.884, 10.319, 10.759], [2.723, 7.671, 8.247], [9.154, 3.653, 5.744], [2.522, 10.77, 6.02], [0.777, 7.561, 3.982]], "O": [[10.117, 8.526, 4.902], [0.483, 4.688, 11.346], [6.668, 6.794, 2.324], [0.12, 11.332, 5.911], [3.436, 11.269, 1.38], [2.967, 6.169, 10.257], [4.533, 11.108, 7.222], [2.189, 1.566, 7.034], [9.011, 1.542, 7.061], [8.452, 6.118, 5.885], [1.115, 6.495, 1.831], [6.864, 0.025, 8.794], [2.633, 9.388, 10.715], [1.493, 9.894, 8.11], [1.415, 0.76, 10.21], [4.691, 8.55, 8.98], [9.348, 6.571, 2.998], [9.118, 10.147, 6.503], [1.309, 8.664, 5.961], [0.796, 6.125, 8.376], [8.243, 3.944, 7.917], [6.684, 5.959, 10.929], [5.421, 6.087, 4.541], [0.291, 3.326, 8.885], [7.427, 4.165, 4.293], [6.387, 3.581, 1.078], [10.982, 10.662, 0.185], [1.001, 2.04, 1.529], [8.993, 1.187, 4.443], [7.351, 0.418, 0.584], [2.395, 1.139, 4.141], [3.273, 7.805, 3.645], [11.354, 3.121, 5.262], [9.516, 6.322, 9.777], [7.405, 10.08, 2.86], [10.103, 7.926, 7.612], [0.102, 8.137, 10.222], [3.274, 4.164, 8.177], [4.372, 1.11, 10.593], [3.679, 2.807, 1.649], [7.04, 8.777, 10.174], [6.672, 6.297, 8.366], [1.247, 10.472, 2.864], [8.907, 1.536, 9.97], [8.961, 4.052, 11.117], [3.602, 6.396, 6.441], [4.07, 10.579, 4.119], [5.166, 8.637, 1.013], [7.541, 8.165, 4.496], [8.642, 8.399, 0.968], [9.878, 10.776, 2.736], [3.92, 5.487, 1.505], [10.958, 8.509, 2.154], [6.669, 3.213, 9.866], [9.166, 2.015, 1.609], [2.238, 5.372, 4.25], [4.272, 3.493, 5.224], [6.875, 11.369, 5.919], [5.902, 2.443, 7.255], [6.37, 1.557, 3.277], [2.684, 3.228, 10.626], [6.841, 8.886, 7.306], [10.606, 10.61, 8.78]]}}, "run_times": ["melt and quench on the learned potential PET-MAD-S 1.6 (with VASP's single points, to correct its pressure), 6 runs (96 to 101 atoms): 6,545 to 8,875 s each on 4 vCPUs (AMD EPYC).", "r²SCAN+rVV10 relaxation in VASP, 6 runs (96 to 101 atoms): 510 to 2,033 s each on 16 vCPUs (AMD EPYC, Intel Xeon).", "r²SCAN response to a field in VASP, 4 runs (101 atoms): 1,564 to 4,032 s each on 16 vCPUs (AMD EPYC, Intel Xeon).", "r²SCAN+rVV10 force constants in VASP, 4 runs (101 atoms): 1,406 to 2,608 s each on 16 vCPUs (AMD EPYC, Intel Xeon).", "r²SCAN+rVV10 elastic constants in VASP, 6 runs (96 to 101 atoms): 2,018 to 4,802 s each on 16 vCPUs (AMD EPYC).", "HSE06 levels in VASP, 4 runs (101 atoms): 333 to 442 s each on 16 vCPUs (AMD EPYC, Intel Xeon).", "r²SCAN optical spectrum in VASP, 4 runs (101 atoms): 1,280 to 1,526 s each on 16 vCPUs (AMD EPYC)."]}